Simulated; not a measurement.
{"material": "amorphous Si₆₅Al₁₈B₁₇ oxynitride with 64% N", "family": "silicate glasses and oxynitrides", "design": {"base": "Si", "second": "B", "second_percent": 17, "third": "Al", "third_percent": 18, "fourth": null, "fourth_percent": 0, "nitrogen": 64}, "nominal_atomic_percent": {"Al": 7.55, "B": 7.14, "N": 37.14, "O": 20.89, "Si": 27.28}, "method": "One cell of this glass, which learned potentials quenched from the melt and DFT then relaxed. One cell's values scatter about the glass's. Springs kept the hot anions from pairing. So fast a quench leaves more disorder than a real glass has, and the composition may really crystallise or unmix. VASP then calculated the cells in r²SCAN+rVV10 at one k-point, without spin. A cell counts as relaxed if no force is over 0.15 eV/Å. A learned potential proposes how the ions follow a strain or a field, and directions in which it slides are pinned. That can leave one cell's modulus a fifth too high. The moduli are Voigt's averages, an upper bound. Neighbours are counted within 1.32 times the cation's usual distance to its three nearest anions, and their means are over the cations. The mean bond length averages each kind of bond's median. The formation energy is from the elements' crystals and molecules, whose runs had their own cutoff and k-meshes, with no correction. The electrons' responses are plain r²SCAN's. The spectrum is of independent electrons on a finer mesh, with the empty bands raised by HSE06's shift. Tauc's line is fitted where α is 30,000 to 200,000 per cm, and no gap is given where it ends well below the cells' lowest transitions. The index is at 633 nm, from ε∞ in a finite field, with that spectrum's dispersion.", "check_against_measurements": {"summary": "Against measurements on dense films and bulk glasses of oxides and oxynitrides, this method's mean error, and its root-mean-square error in a change, were: density 1% low and 5% (45 cases); Young's modulus 18% low and 21% (29 cases); index 1% high and 3% (34 cases); dielectric constant κ 3% low and 37% (76 cases); Tauc gap 13% low and 23% (31 cases, and 1 with no value). Over amorphous materials of all sorts, they were 1% high and 2% for 50 bond lengths, and 1% high and 13% for 53 coordination numbers. No formation energy or thermal conductivity was compared.", "properties": {"density": {"bar": "met", "least_change_taken_as_resolved": "12%"}, "Young's modulus": {"bar": "missed, with an error in a change of 21% (23% among films), against a bar of 11% and 64% for predicting no change", "least_change_taken_as_resolved": "26%"}, "refractive index": {"bar": "missed, with an error in a change of 4.1% among films, against a bar of 3.5% and 19% for predicting no change", "least_change_taken_as_resolved": "7%"}, "dielectric constant κ": {"bar": "missed, with an error in a change of 37% (45% among films), against a bar of 15% and 90% for predicting no change", "least_change_taken_as_resolved": "57%"}, "Tauc gap": {"bar": "missed, with an error in a change of 23%, against a bar of 9% and 39% for predicting no change", "least_change_taken_as_resolved": "26%"}, "mean bond length": {"bar": "missed, with an error in a change of 2.7% among films, against a bar of 2% and 22% for predicting no change", "least_change_taken_as_resolved": "4%"}, "mean coordination number": {"bar": "missed, with an error in a change of 13% (15% among films), against a bar of 10% and 69% for predicting no change", "least_change_taken_as_resolved": "17%"}}}, "caution": "Some of these results are doubtful; see the notes after them.", "atoms_in_the_cell": {"Al": 8, "B": 7, "N": 37, "O": 21, "Si": 27}, "density_g_per_cm3": 2.899, "youngs_modulus_gpa": 207.228, "mean_coordination": 3.905, "mean_bond_length_angstrom": 1.718, "formation_energy_ev_per_atom": -1.669, "static_dielectric_constant": 7.366, "refractive_index": 1.887, "tauc_gap_ev": 4.757, "bulk_modulus_gpa": 142.697, "shear_modulus_gpa": 82.366, "electronic_dielectric_constant": 3.474, "hse06_gap_between_levels_at_gamma_ev": 3.975, "failures": [], "structure_from_the_learned_potential": {"cubic_cell_side_angstrom": 10.317, "positions_angstrom": {"Al": [[1.067, 7.7, 5.326], [7.448, 2.442, 4.441], [6.925, 0.313, 10.033], [8.834, 10.136, 5.149], [1.419, 0.523, 4.745], [6.379, 9.776, 5.955], [5.993, 3.268, 9.057], [6.19, 4.827, 3.149]], "B": [[8.239, 3.85, 2.324], [7.693, 8.519, 3.301], [0.214, 2.891, 3.035], [3.166, 3.424, 5.881], [4.387, 0.434, 4.326], [1.468, 6.758, 2.138], [5.8, 6.693, 5.142]], "N": [[0.331, 4.242, 9.286], [6.727, 4.923, 9.658], [6.631, 9.083, 2.533], [0.768, 9.587, 9.056], [2.076, 2.055, 9.08], [9.415, 2.953, 2.146], [1.359, 0.588, 6.621], [8.376, 9.577, 9.626], [5.253, 6.337, 3.876], [9.025, 9.531, 6.943], [3.019, 4.384, 5.033], [7.985, 5.253, 2.355], [1.407, 8.262, 2.018], [3.085, 0.624, 3.951], [4.068, 8.294, 2.126], [7.349, 1.111, 1.264], [2.879, 0.604, 1.189], [1.151, 8.153, 7.067], [1.611, 6.723, 9.358], [3.875, 0.53, 8.537], [8.504, 3.949, 5.156], [2.622, 4.565, 0.235], [6.549, 3.474, 7.267], [0.216, 9.408, 4.37], [8.91, 7.919, 2.648], [3.08, 3.206, 2.485], [5.463, 9.5, 10.268], [7.381, 1.128, 5.909], [2.927, 7.822, 4.845], [8.277, 0.885, 3.575], [6.321, 9.506, 7.752], [2.522, 6.061, 2.83], [3.671, 8.356, 7.756], [9.998, 0.007, 1.479], [0.958, 1.73, 3.325], [4.595, 2.659, 10.302], [0.369, 6.003, 1.545]], "O": [[6.712, 5.991, 5.882], [0.64, 4.11, 3.739], [7.075, 3.204, 2.706], [5.072, 4.85, 1.525], [9.077, 2.445, 7.771], [0.071, 6.262, 4.986], [6.347, 7.095, 0.955], [6.882, 1.68, 8.879], [4.451, 6.362, 9.686], [4.632, 10.044, 5.528], [5.444, 7.88, 5.776], [2.915, 8.713, 10.05], [5.499, 0.951, 3.627], [6.044, 3.774, 4.699], [0.442, 4.097, 6.528], [9.057, 6.28, 10.193], [7.633, 7.328, 8.323], [2.876, 4.633, 8.14], [3.35, 2.392, 6.63], [7.629, 8.844, 4.678], [8.724, 5.118, 7.796]], "Si": [[3.855, 3.752, 1.07], [7.932, 5.902, 8.953], [10.315, 9.022, 2.677], [6.981, 4.4, 5.92], [7.896, 8.933, 8.105], [7.51, 2.055, 7.353], [0.409, 5.773, 10.136], [5.582, 8.511, 1.321], [3.452, 1.358, 9.987], [4.82, 9.395, 8.643], [0.358, 9.613, 7.348], [2.385, 4.465, 3.518], [5.681, 5.815, 0.278], [3.007, 5.756, 9.349], [2.026, 8.276, 8.623], [2.542, 1.552, 2.633], [2.791, 9.115, 1.284], [9.897, 9.819, 10.169], [3.907, 8.414, 6.067], [9.038, 6.425, 1.813], [10.041, 4.702, 5.165], [2.582, 1.268, 7.614], [8.896, 1.278, 1.992], [9.797, 3.896, 7.836], [3.764, 7.163, 3.453], [1.946, 3.691, 9.208], [6.775, 0.453, 2.712]]}}, "structure_relaxed_by_dft": {"cubic_cell_side_angstrom": 10.293, "positions_angstrom": {"Al": [[1.058, 7.683, 5.314], [7.387, 2.42, 4.434], [6.914, 0.303, 10.014], [8.803, 10.127, 5.144], [1.408, 0.515, 4.728], [6.364, 9.715, 5.931], [5.985, 3.25, 9.049], [6.18, 4.81, 3.155]], "B": [[8.219, 3.845, 2.31], [7.654, 8.489, 3.3], [0.216, 2.893, 3.019], [3.177, 3.456, 5.881], [4.372, 0.447, 4.32], [1.47, 6.736, 2.132], [5.795, 6.678, 5.134]], "N": [[0.322, 4.227, 9.268], [6.731, 4.892, 9.647], [6.603, 9.075, 2.532], [0.775, 9.562, 9.035], [2.083, 2.049, 9.049], [9.402, 2.958, 2.126], [1.357, 0.592, 6.601], [8.363, 9.544, 9.607], [5.256, 6.328, 3.864], [9.01, 9.52, 6.931], [3.007, 4.425, 5.046], [7.954, 5.245, 2.327], [1.389, 8.244, 2.004], [3.071, 0.606, 3.931], [4.056, 8.254, 2.106], [7.335, 1.117, 1.256], [2.875, 0.6, 1.182], [1.15, 8.132, 7.05], [1.617, 6.707, 9.343], [3.876, 0.529, 8.496], [8.476, 3.935, 5.136], [2.621, 4.551, 0.233], [6.537, 3.468, 7.268], [0.205, 9.378, 4.369], [8.872, 7.906, 2.639], [3.072, 3.197, 2.49], [5.449, 9.484, 10.246], [7.344, 1.113, 5.897], [2.911, 7.807, 4.823], [8.253, 0.879, 3.568], [6.311, 9.477, 7.736], [2.524, 6.041, 2.819], [3.662, 8.328, 7.739], [9.974, 0.01, 1.481], [0.95, 1.729, 3.32], [4.596, 2.643, 10.288], [0.361, 5.998, 1.537]], "O": [[6.713, 5.984, 5.875], [0.645, 4.101, 3.744], [7.055, 3.198, 2.723], [5.064, 4.84, 1.527], [9.051, 2.424, 7.76], [0.068, 6.25, 4.973], [6.348, 7.08, 0.952], [6.854, 1.656, 8.858], [4.462, 6.332, 9.655], [4.62, 10.024, 5.517], [5.427, 7.865, 5.767], [2.921, 8.699, 10.019], [5.486, 0.986, 3.629], [6.009, 3.764, 4.711], [0.442, 4.069, 6.511], [9.037, 6.275, 10.151], [7.603, 7.311, 8.302], [2.873, 4.618, 8.108], [3.356, 2.384, 6.582], [7.595, 8.831, 4.677], [8.71, 5.113, 7.76]], "Si": [[3.851, 3.738, 1.076], [7.911, 5.885, 8.924], [10.28, 9.004, 2.674], [6.967, 4.389, 5.92], [7.884, 8.911, 8.083], [7.481, 2.036, 7.334], [0.41, 5.76, 10.114], [5.569, 8.489, 1.315], [3.456, 1.344, 9.954], [4.813, 9.367, 8.619], [0.363, 9.594, 7.331], [2.389, 4.457, 3.526], [5.689, 5.792, 0.282], [3.011, 5.742, 9.322], [2.025, 8.253, 8.598], [2.53, 1.545, 2.623], [2.78, 9.09, 1.277], [9.884, 9.792, 10.15], [3.885, 8.4, 6.049], [9.009, 6.419, 1.798], [10.011, 4.689, 5.154], [2.587, 1.274, 7.58], [8.88, 1.282, 1.992], [9.768, 3.878, 7.819], [3.76, 7.143, 3.441], [1.938, 3.679, 9.186], [6.75, 0.463, 2.703]]}}, "notes_on_the_results": {"known_limit": "Over the 6 cells of amorphous Si₆₅Al₁₈B₁₇ oxynitride with 64% N, 3 of the 43 B atoms have only two neighbours. The learned potential's fast quench often leaves such atoms, so boron's coordination here, and the properties that depend on it, needn't be a real glass's."}, "run_times": ["melt and quench on the learned potential PET-MAD-S 1.6 (with VASP's single points, to correct its pressure), 6 runs (98 to 100 atoms): 3,863 to 6,950 s each on 4 vCPUs (AMD EPYC, Intel Xeon).", "r²SCAN+rVV10 relaxation in VASP, 6 runs (98 to 100 atoms): 187 to 362 s each on 16 vCPUs (AMD EPYC).", "r²SCAN response to a field in VASP, 4 runs (98 to 100 atoms): 399 to 912 s each on 16 vCPUs (AMD EPYC, Intel Xeon).", "r²SCAN+rVV10 force constants in VASP, 4 runs (98 to 100 atoms): 431 to 586 s each on 16 vCPUs (AMD EPYC, Intel Xeon).", "r²SCAN+rVV10 elastic constants in VASP, 6 runs (98 to 100 atoms): 522 to 1,029 s each on 16 vCPUs (AMD EPYC, Intel Xeon).", "HSE06 levels in VASP, 4 runs (98 to 100 atoms): 72 to 126 s each on 16 vCPUs (AMD EPYC, Intel Xeon).", "r²SCAN optical spectrum in VASP, 4 runs (98 to 100 atoms): 351 to 690 s each on 16 vCPUs (AMD EPYC)."]}